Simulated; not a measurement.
{"formula": "K2Cu2IrO6", "space_group": "R-3m", "property": "Bader charges", "method": {"name": "r²SCAN+U (U = 3 eV on Cu), with Bader's analysis of the density", "program": "our DFT code", "known_error": "In our tests on over 100 crystals, our DFT code's and VASP's mean charges of an element differed by 0.01 e in the median, and by about 0.3 e at most, in perchlorates, where our DFT code's match a calculation with all the electrons."}, "notes": ["A Bader charge is not an oxidation state: in a salt it's usually smaller, and in an alloy it also counts how the atoms share the space.", "Our own script averages the atoms' charges, and gives any maximum of the density on a bond between two like atoms of a non-metal or metalloid to those atoms.", "Electrons between the atoms, as in an electride, count as an atom's unless the density has a maximum there.", "The values leave out spin–orbit coupling.", "The remaining notes are on the crystal's structure and ground state.", "r²SCAN+U can choose the wrong magnetic order, or give one to a crystal that really has none."], "caution": "The crystal's structure or ground state is in some doubt; see the notes after the results.", "structure": {"cell": {"a": 5.776, "c": 16.256}, "sites": [["K", "6c", 0, 0, 0.2125], ["Cu", "6c", 0, 0, 0.3986], ["Ir", "3a", 0, 0, 0], ["O", "18h", 0.1516, 0.8484, 0.071]], "relaxed_in": "r²SCAN+U (U = 3 eV on Cu)", "starting_structure": "a calculated one from the Alexandria database"}, "values": {"mean_charges_e": {"K": 0.86, "Cu": 0.96, "Ir": 2.33, "O": -1.0}, "mean_basin_volumes_Å3": {"K": 18.2, "Cu": 13.4, "Ir": 10.4, "O": 13.8}}, "ground_state": {"method": "r²SCAN+U", "program": "our DFT code", "energy_above_hull_meV_per_atom": 123, "magnetic_order": "antiferromagnetic"}, "notes_on_the_results": {"notes": ["The remaining notes are on the crystal's structure and ground state.", "The crystal comes out as a metal with its U, which suits insulators: a U favours moments, and an order of charges or orbitals that would open a gap can be missed.", "Spin–orbit coupling takes the ground state's density of states at the Fermi level from 0.36 to 0.49 per eV per atom."]}, "run_times": {"this_property": ["Our DFT code, r²SCAN+U single point with Bader charges (11 atoms, 675 k-points, spin-polarised): 48 s on 16 vCPUs (Intel Xeon)."]}}